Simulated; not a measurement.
{"formula": "TmNiSb", "space_group": "F-43m", "property": "Bader charges", "method": {"name": "r²SCAN, with Bader's analysis of the density", "program": "our DFT code", "known_error": "In our tests on ten compounds of lanthanides with 4f in the core, our DFT code's charge on the lanthanide was 0.03 to 0.08 e higher than VASP's, and no other element's differed by more."}, "notes": ["A Bader charge is not an oxidation state: in a salt it's usually smaller, and in an alloy it also counts how the atoms share the space.", "Our own script averages the atoms' charges, and gives any maximum of the density on a bond between two like atoms of a non-metal or metalloid to those atoms.", "The values leave out spin–orbit coupling.", "The remaining notes are on the crystal's structure and ground state.", "Tm is calculated as trivalent, with its 4f electrons held in the core, so their moment and levels are left out. Its PAW file is pslibrary's, regenerated with an added f projector that was set by agreement with VASP.", "Tm's empty 4f level may really lie below the conduction band, and narrow the gap.", "The ground state's values with spin–orbit coupling are our DFT code's without it, plus the changes that VASP finds in r²SCAN, since our DFT code can't add it with our PAW files that hold 4f electrons in the core."], "caution": "The crystal's structure or ground state is in some doubt; see the notes after the results.", "values": {"mean_charges_e": {"Tm": 1.56, "Ni": -0.76, "Sb": -0.8}, "mean_basin_volumes_Å3": {"Tm": 15.4, "Ni": 16.4, "Sb": 29.1}}, "structure": {"cell": {"a": 6.247}, "sites": [["Tm", "4a", 0, 0, 0], ["Ni", "4c", 0.25, 0.25, 0.25], ["Sb", "4b", 0.5, 0.5, 0.5]], "relaxed_in": "r²SCAN", "starting_structure": "a measured one from the Crystallography Open Database"}, "ground_state": {"method": "r²SCAN", "program": "our DFT code", "energy_above_hull_meV_per_atom": 0, "magnetic_order_without_4f_moments": "none"}, "notes_on_the_results": {"notes": ["The remaining notes are on the crystal's structure and ground state.", "Without spin–orbit coupling, a narrow gap in r²SCAN of a compound of Sb, Te, Hg or Tl can be too wide as well as too narrow."]}, "run_times": {"this_property": ["Our DFT code, r²SCAN single point with Bader charges (3 atoms, 9×9×9 k-mesh): 6 s on 4 vCPUs (AMD EPYC)."]}}